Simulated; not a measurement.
{"fragment": "Ta(HI)(NH)I3", "formula": "TaH2NI4", "face": "ε-TaN(10-11)", "about": "Part of a network of reactions for the thermal atomic layer deposition of TaN on itself. The slab was cut from the crystal at rev-vdW-DF2's lattice (a = 5.210, c = 2.913 Å), and is 9.2 Å thick, with its lowest 58% of atoms held and N outermost. In rev-vdW-DF2 it had the lowest surface energy of 12 endings with the film's own formula, of 4 low-index faces that aren't polar, each in its smallest cell. In rev-vdW-DF2's tests of this slab with Cl, CO and an adatom, a finer k-mesh than the energies' moved an energy of adsorption by up to 0.02 eV (0.7%), a wider cell (where the site was the same) by 0.006 eV (0.3%), and more held layers by 0.03 eV (1.1%), where the percentages are of those energies' mean size. Vibrations are taken on a rigid slab, so by the reduced mass the stretch of a bond to one of its N, other than H's, can be a quarter or more too low. The film is taken to be this form of the crystal, though it may grow in another, or be amorphous.", "method": "Plane-wave PAW DFT. rev-vdW-DF2 made the structures and vibrations, from starts that learned potentials proposed, and r²SCAN+rVV10, optB88-vdW and RPBE are single points on those structures. optB88-vdW is close kin to rev-vdW-DF2, so their agreement shows little, and RPBE has no dispersion, so it binds large fragments too weakly. A star marks what is adsorbed. Each fragment is alone in its cell on a clean face, where a film that grows is crowded and rough. Energies are electronic, with no zero-point energy unless they say so. The slab is Ta48N48, with its lowest 56 atoms held, in a cell of 1.12 nm² by 27.5 Å, with a dipole correction. Its k-mesh is 2×2 shifted for structures and 3×3 shifted for energies, which are extrapolated from a Gaussian smearing of 0.2 eV. Each energy had a search for lower electronic states. rev-vdW-DF2's also tested for a magnet, and the other methods have spin only where it found one. Free molecules and solids were relaxed in rev-vdW-DF2 too, in cells and meshes of their own, and each method has one cutoff for them and the slab. Atoms count as bonded within 1.22 times the sum of their covalent radii plus 0.1 Å, and hollows of different stacking aren't told apart. Wavenumbers are with the slab held still, so by the reduced mass the stretch of a bond to one of its atoms is too low, by up to about half where that atom is much the lighter.", "search": "The learned potential PET-MAD relaxed 112 starts, which were made by docking it at random sites. Another learned potential relaxed 144 more starts. DFT relaxed 2 of the proposed structures.", "known_errors": ["Against 9 binding energies of H, O and small molecules on Ru, Rh and Ir, derived from measurements, the mean absolute error was 0.33 eV (29% of the mean size) in rev-vdW-DF2, 0.49 (43%) in r²SCAN+rVV10, 0.33 (29%) in optB88-vdW and 0.29 (25%) in RPBE. In rev-vdW-DF2, all of them were too strong. RPBE's error is mostly that of NH₃ and two alkanes, which it binds too weakly or not at all. In rev-vdW-DF2, 7 differences between them of over 0.2 eV (0.61 on average) were 25% off, and 100% had the right sign. So rev-vdW-DF2 missed our pass mark (0.2 eV and 25%, with differences under 50% off and 85% right in sign). Trends between faces are barely tested. No measured case had a halogen, a precursor or a large ligand, or was on Mo or a compound.", "In all 26 whole reactions that were checked against tabulated enthalpies (of metal halides, carbonyls and RuO₄), all four methods put the way from the gaseous precursor to the film too far uphill, by a mean 1.6 to 1.9 eV a molecule (47% to 57% of the mean size). Their spread doesn't show this error, and how it's shared among the steps is unknown.", "A random 75 early fragments were searched again, about three times as hard and from another seed. In rev-vdW-DF2 that found a state over 0.1 eV lower (3% of a mean formation energy) in 6 of them, by at most 0.8 eV. The larger ones among them had had about 50 to 65 starts on PET-MAD, where later ones have 112."], "first_starts_that_became_something_else_on_PET-MAD": {"Ta(NH)I2* + H* + 2 I*": 35, "Ta(NH)I3* + H* + I*": 27, "Ta(HI)(NH)I2* + I*": 9, "Ta(NH)I2* + HI* + I*": 9, "others": 30}, "outcome": "No minimum was found in which it stays whole. In rev-vdW-DF2 the lowest of its starts relaxed to Ta(NH)I2* + H* + 2 I*.", "run_times": ["a search for a fragment's poses with the learned potential PET-MAD (104 atoms): 500 s on 16 vCPUs (AMD EPYC).", "relaxations with a learned potential, and not DFT (104 atoms): 39 s on one shared H100.", "rev-vdW-DF2 relaxation of a slab, 3 runs (96 to 104 atoms): 72 to 399 s each on 16 vCPUs (AMD EPYC).", "rev-vdW-DF2 single point on a slab, with a search for lower electronic states, 2 runs (96 atoms): 88 to 674 s each on 16 vCPUs (AMD EPYC, Intel Xeon).", "r²SCAN+rVV10 single point on a slab, with a search for lower electronic states (96 atoms): 280 s on 16 vCPUs (AMD EPYC).", "optB88-vdW single point on a slab, with a search for lower electronic states (96 atoms): 127 s on 16 vCPUs (Intel Xeon).", "RPBE single point on a slab, with a search for lower electronic states (96 atoms): 103 s on 16 vCPUs (Intel Xeon)."]}